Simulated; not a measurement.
{"formula": "AgZnF3", "space_group": "R-3", "property": "Bader charges", "method": {"name": "r²SCAN, with Bader's analysis of the density", "program": "our DFT code", "known_error": "In our tests on over 100 crystals, our DFT code's and VASP's mean charges of an element differed by 0.01 e in the median, and by about 0.3 e at most, in perchlorates, where our DFT code's match a calculation with all the electrons."}, "notes": ["A Bader charge is not an oxidation state: in a salt it's usually smaller, and in an alloy it also counts how the atoms share the space.", "Our own script averages the atoms' charges, and gives any maximum of the density on a bond between two like atoms of a non-metal or metalloid to those atoms.", "The remaining notes are on the crystal's structure and ground state.", "r²SCAN puts Cu's and Ag's filled d levels too high, so such a compound's gap is typically 1 to 2 eV too narrow, and can close."], "structure": {"cell": {"a": 5.384, "c": 16.433}, "sites": [["Ag", "6c", 0, 0, 0.1438], ["Zn", "6c", 0, 0, 0.3402], ["F", "18f", 0.01, 0.3873, 0.9305]], "relaxed_in": "r²SCAN", "starting_structure": "a calculated one from the Alexandria database"}, "values": {"mean_charges_e": {"Ag": 0.79, "Zn": 1.51, "F": -0.76}, "mean_basin_volumes_Å3": {"Ag": 19.2, "Zn": 8.6, "F": 13.5}}, "ground_state": {"method": "r²SCAN", "program": "our DFT code", "energy_above_hull_meV_per_atom": 27, "magnetic_order": "none"}, "notes_on_the_results": {"notes": ["The remaining notes are on the crystal's structure and ground state.", "The crystal lies 27 meV per atom above another structure of this formula, one built by analogy in space group R-3c."]}, "run_times": {"this_property": ["Our DFT code, r²SCAN single point with Bader charges (10 atoms, 320 k-points): 10 s on 4 vCPUs (AMD EPYC)."]}}